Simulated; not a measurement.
{"formula": "Fe6CoRu", "space_group": "R-3m", "property": "orbital make-up of the electronic states", "method": {"name": "r²SCAN, with Löwdin's projections of the states", "program": "our DFT code", "known_error": "In our tests on 61 crystals, our DFT code and VASP agreed within 0.05 eV on a centre and 1 point on a share nine times in ten, but another choice of orbitals often changes a share by 10 to 60% of itself, and typically moves a centre by 0.1 eV, or by 0.3 for an early metal's d and 0.7 for a metal's p."}, "notes": ["Our DFT code projects the states on free atoms' orbitals, made orthogonal by Löwdin's method, and our own script averages over energy, so counts and shares are approximate.", "A shell's centre is the mean energy of the middle 80% of its filled states, over all its element's atoms, and its marks are the means around their 10% and 90% points. Its count includes its share of the bonds, so a formally empty shell has one too.", "Energies are from the Fermi level, and states are counted down to −12 eV. A shell may have gaps between its marks, so its centre is a mean and needn't be a level. Weight in a distant band can pull a mark far out, and the centre too.", "Densities of states are of both spins, and are converged to about 5%, except beside narrow peaks and in dips. Those at the Fermi level are averaged over about 0.1 eV, so beside a steep edge they take in its tail.", "The rest of the states lies in shells that aren't named, such as most elements' outer s, or in no orbital, as between the atoms. Most metals' empty p shells aren't projected on, so their neighbours' counts and shares take in part of that weight.", "The remaining notes are on the crystal's structure and ground state.", "r²SCAN puts the magnetic metals Cr, Fe and Co too low in energy beside many of their compounds, so one that has been made can seem unstable, most of all where that element is among its competing phases.", "r²SCAN can give a metal moments that are too large, or that the real one lacks, and can choose the wrong order."], "caution": "The crystal's structure or ground state is in some doubt; see the notes after the results.", "values": {"filled_shells": {"Fe 3d": {"electrons_per_atom": 6.7, "centre_eV": -2.44, "lower_mark_eV": -4.5, "upper_mark_eV": -0.6}, "Co 3d": {"electrons_per_atom": 7.7, "centre_eV": -2.55, "lower_mark_eV": -4.5, "upper_mark_eV": -1.1}, "Ru 4d": {"electrons_per_atom": 7.5, "centre_eV": -2.53, "lower_mark_eV": -4.8, "upper_mark_eV": -0.4}}, "states_at_the_fermi_level_per_eV_per_atom": 0.48, "mean_states_per_eV_per_atom_in_ranges_from_the_fermi_level": {"−1.5 to 0 eV": 1.36, "−0.3 to 0 eV": 1.0, "0 to 0.3 eV": 0.35, "0 to 1.5 eV": 0.52}, "shares_at_the_fermi_level_percent": {"Fe 3d": 65, "Ru 4d": 16, "Co 3d": 6, "the rest": 13}, "states_at_the_fermi_level_per_eV_per_atom_of_its_element": {"Fe 3d": 0.41, "Co 3d": 0.23, "Ru 4d": 0.62}}, "structure": {"cell": {"a": 4.088, "c": 19.902}, "sites": [["Fe", "6c", 0, 0, 0.1225], ["Fe", "6c", 0, 0, 0.2499], ["Fe", "6c", 0, 0, 0.3727], ["Co", "3a", 0, 0, 0], ["Ru", "3b", 0, 0, 0.5]], "relaxed_in": "r²SCAN", "starting_structure": "a calculated one from the Alexandria database"}, "ground_state": {"method": "r²SCAN", "program": "our DFT code", "energy_above_hull_meV_per_atom": 34, "magnetic_order": "ferromagnetic"}, "notes_on_the_results": {"notes": ["Within 1.5 eV of the Fermi level the density of states, per eV and atom and averaged over about 0.1 eV, is highest (1.84) at −0.60 eV. Within 1.5 eV of the Fermi level it is lowest (0.28) at +0.75 eV.", "The remaining notes are on the crystal's structure and ground state.", "The ground state leaves out spin–orbit coupling, which is strong on Ru, and can change or remove the moments, and with them the order and any gap."]}, "run_times": {"this_property": ["Our DFT code, r²SCAN single point with density of states (8 atoms, 10×10×10 k-mesh, 19×19×19 k-mesh for the density of states, spin-polarised): 63 s on 16 vCPUs (AMD EPYC)."]}}